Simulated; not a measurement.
{"formula": "Lu3GaSe2", "space_group": "Immm", "property": "electric field gradients and quadrupole couplings", "method": {"name": "r²SCAN", "program": "dft", "known_error": "In our tests on 74 crystals, 83 quadrupole couplings of various elements lay typically 10% from the measured ones, and within 25% four times in five, though small ones can be far off."}, "notes": ["The gradients are for atoms at rest. Vzz is the tensor's principal value of largest size. A coupling is the size of eQVzz/h, for the isotope's tabulated quadrupole moment Q (Stone, IAEA, INDC(NDS)-0833, 2021). A site's number counts its element's sites in the structure's order.", "Spin–orbit coupling is left out, which can move the gradients at and beside Lu. In our tests it moved some heavy elements' by next to nothing, and Bi's in Bi₂Se₃ by over half."], "caution": "Some of these results are doubtful; see the notes after them.", "structure": {"cell": {"a": 3.915, "b": 5.674, "c": 12.364}, "sites": [["Lu", "2a", 0, 0, 0], ["Lu", "4i", 0, 0, 0.3392], ["Ga", "2d", 0.5, 0, 0.5], ["Se", "4j", 0.5, 0, 0.1707]], "relaxed_in": "r²SCAN", "starting_structure": "a guess, made by putting other elements into another crystal's structure, and relaxing or resizing it with learned potentials"}, "values": {"sites": {"Lu1": {"Vzz_1e21_V_per_m2": -22.9, "asymmetry": 0.15, "isotope": "175Lu", "quadrupole_coupling_size_MHz": 1936, "highest_NQR_line_MHz": 414}, "Lu2": {"Vzz_1e21_V_per_m2": 9.83, "asymmetry": 0.16, "isotope": "175Lu", "quadrupole_coupling_size_MHz": 830, "highest_NQR_line_MHz": 177}, "Ga": {"Vzz_1e21_V_per_m2": 6.43, "asymmetry": 0.43, "Vzz_axis": "along a", "isotope": "69Ga", "quadrupole_coupling_size_MHz": 26.6, "highest_NQR_line_MHz": 13.7}, "Se": {"Vzz_1e21_V_per_m2": -1.58, "asymmetry": 0.69}}}, "ground_state": {"method": "r²SCAN", "program": "dft", "energy_above_hull_meV_per_atom": 0, "magnetic_order": "none"}, "notes_on_the_results": {"notes": ["By Löwdin's projections, Ga's p orbital along the axis of Vzz holds 0.82 electrons, and the two across it 0.97 each on average. These counts move charge from anions to cations, so they compare only between sites with like neighbours, and to about 0.03 electron. In our tests an imbalance of under 0.2 electron followed the gradient poorly.", "At Lu1, Lu2 and Se, a coarser mesh of k-points may change the gradient by up to a quarter, or by 0.04 × 10²¹ V/m² where it is small."]}, "run_times": {"this_property": ["r²SCAN single point with electric field gradients, 2 runs (6 atoms): 14 s (3,000 k-points) and 16 s (1,536 k-points) on 16 vCPUs (AMD EPYC).", "r²SCAN single point (6 atoms, 648 k-points): 20 s on 4 vCPUs (AMD EPYC).", "Together these used 9.3 vCPU-minutes."]}}